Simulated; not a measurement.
{"formula": "SrCaSn2O6", "space_group": "Pmn2_1", "property": "Pockels effect", "method": {"name": "r²SCAN perturbation theory for χ⁽²⁾, the Raman tensors, the Born charges and the vibrations at Γ, in a clamped cell at 0 K and at low optical frequency", "program": "The DFT code, with our own scripts for combining those by Veithen, Gonze and Ghosez's formula", "known_error": "In our tests on ten bulk crystals with gaps over 1.5 eV in r²SCAN, a main entry was typically 16% from the measured one and 0.6 to 1.3 times it, but three or four times off against films of AlN and GaN, and other entries were rougher."}, "notes": ["r is in Voigt's notation, with x, y and z along a, b and c. Symmetry gives the entries that aren't listed, and all change sign in the inverted crystal.", "Each largest value is over all polarisations of the light and directions of the field. The field's sense, which isn't given, is the one that makes r positive, and its parts' signs follow that.", "A field E changes the refractive index n by −n³rE/2.", "Where a cation has a lone pair, as Pb, Bi and Sn can, r²SCAN can greatly overstate the polar distortion, as it did in PbTiO₃ and Sn₂P₂S₆.", "The values leave out spin–orbit coupling.", "The remaining notes are on the crystal's structure and ground state.", "The gap in r²SCAN is typically 20 to 30% too narrow, by our tests."], "values": {"largest_r_pm_per_V": 0.55, "largest_n3r_pm_per_V": 4.34, "largest_n3r_over_the_permittivity_along_the_field_pm_per_V": 0.3, "of_the_largest_r": {"light_polarised": "along c", "field": "along c", "electrons_part_pm_per_V": 0.22, "ions_part_pm_per_V": 0.33, "clamped_permittivity_along_the_field": 14.5, "vibrations_that_give_most": [{"frequency_cm-1": 173, "part_pm_per_V": -0.24, "kinetic_energy": "44% on Sr, 26% on Ca, 16% on O and 15% on Sn"}, {"frequency_cm-1": 226, "part_pm_per_V": 0.22, "kinetic_energy": "46% on Ca, 35% on O and 14% on Sr"}, {"frequency_cm-1": 129, "part_pm_per_V": 0.17, "kinetic_energy": "72% on O and 18% on Ca"}]}, "r_pm_per_V": {"r33": -0.55, "r51": 0.43, "r23": 0.2, "r42": 0.14, "r13": 0.13}, "electrons_parts_pm_per_V": {"r33": -0.22, "r51": 0.02, "r23": 0.03, "r42": 0.03, "r13": 0.02}, "ions_parts_pm_per_V": {"r33": -0.33, "r51": 0.41, "r23": 0.17, "r42": 0.11, "r13": 0.11}, "refractive_indices_for_light_polarised": {"along a": 1.987, "along b": 1.994, "along c": 1.994}}, "structure": {"cell": {"a": 7.989, "b": 5.718, "c": 5.622}, "sites": [["Sr", "2a", 0, 0.218, 0], ["Ca", "2a", 0, 0.698, 0.4785], ["Sn", "4b", 0.2493, 0.7526, 0.9925], ["O", "2a", 0, 0.2821, 0.5675], ["O", "2a", 0, 0.7719, 0.8938], ["O", "4b", 0.2009, 0.9524, 0.2926], ["O", "4b", 0.2068, 0.4676, 0.2087]], "relaxed_in": "r²SCAN", "starting_structure": "a calculated one from the Open Quantum Materials Database"}, "ground_state": {"method": "r²SCAN", "program": "dft", "energy_above_hull_meV_per_atom": 10, "magnetic_order": "none"}, "notes_on_the_results": {"notes": ["The electrons' response keeps r²SCAN's own gap, which is about 2.9 eV on its k-mesh, though a mesh can miss the band edges. The cell is clamped, as above its acoustic resonances, so the part that a piezoelectric strain adds is left out.", "The product n³r is largest for about the same light and field as r.", "The ratio of n³r to the clamped permittivity along the field is largest for about the same light and field as r."]}, "run_times": {"this_property": ["r²SCAN DFPT Raman tensors and χ⁽²⁾ with their ground state (20 atoms, 48 k-points, further k-points of its own for the field's response): 4.1 min on 16 vCPUs (Intel Xeon).", "r²SCAN DFPT Γ-point phonons, permittivity and Born charges with their ground state (20 atoms, 72 k-points, further k-points of its own for the field's response): 88 s on 16 vCPUs (Intel Xeon).", "Together these used 89 vCPU-minutes."]}}